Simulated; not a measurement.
{"formula": "Cu2CdGeSe2S2", "space_group": "Fmm2", "property": "point defect", "of": {"defect": "Nd on Cd's site"}, "method": {"name": "r²SCAN supercell at one k-point, searched from several starting structures in PBEsol, corrected for its size, and set against HSE06's band edges, with the 4f electrons of Nd held in the core, as many as Nd³⁺ has", "program": "VASP 6.6.1, with our DFT code for the band edges and the permittivity, and pydefect 0.10.1 for the correction", "known_error": "This sort of defect wasn't checked systematically, but donors' levels deeper than 0.1 eV were 0.4 eV from measured ones on average, and anion vacancies' 0.6 eV; any level at which the 4f shell of Nd gains or loses an electron is missing, and so is any charge that needs one; formation energies were 0.5 eV off for Schottky and Frenkel pairs, nearly all in halides, and a like calculation of neutral oxygen vacancies was 0.8 eV off."}, "notes": ["The 4f electrons of Nd are held in the core, so any band edge, level or trapping that they would bring is left out.", "Only the nearest neighbours are listed, so longer bonds may be left out.", "The remaining notes are on the crystal's structure and ground state.", "r²SCAN puts Cu's and Ag's filled d levels too high, so such a compound's gap is typically 0.6 to 1.1 eV too narrow, and can close."], "caution": "Some of these results are doubtful; see the notes after them.", "values": {"host_band_gap_eV": 1.22, "stable_charges": [1, 0], "transition_levels": [{"charges": "+1/0", "above_valence_band_eV": 1.21, "below_conduction_band_eV": 0.01, "kind": "shallow donor"}], "formation_energy_with_fermi_level_at_valence_band_top_eV": {"+1": 0.7, "0": 1.91, "-1": 3.53}, "formation_energy_with_fermi_level_in_mid_gap_eV": 1.31, "growth_for_these_energies": {"favours_the_defect": "most", "chemical_potentials_from_elements_at_0_K_eV": {"Nd": -5.12, "Cd": -1.05}, "in_equilibrium_with": ["the phases into which the crystal would decompose, in its place", "elemental Ge", "solid CdSe from the Materials Project", "solid GeSe₂ from the Materials Project", "solid Cu₅Ge₂S₇ (structure by analogy)", "solid Cu₅Ge₂Se₇ (structure by analogy)", "solid Nd₃CuGeS₇ from the Materials Project"]}}, "structure": {"cell": {"a": 7.944, "b": 7.976, "c": 10.792}, "sites": [["Cu", "8b", 0.25, 0.25, 0], ["Cd", "4a", 0, 0, 0.228], ["Ge", "4a", 0, 0, 0.7329], ["Se", "8c", 0, 0.2324, 0.8714], ["S", "8d", 0.2248, 0, 0.6024]], "relaxed_in": "r²SCAN", "starting_structure": "a calculated one from the Open Quantum Materials Database"}, "ground_state": {"method": "r²SCAN", "program": "our DFT code", "energy_above_hull_meV_per_atom": 16, "magnetic_order": "none"}, "notes_on_the_results": {"notes": ["Charges from +1 to −1 were calculated, in a supercell of 48 atoms whose images lie 10.4 Å apart. There, at one mean-value k-point, away from Γ, VASP relaxed eleven defect structures with PBEsol, and then, with r²SCAN, the best at each charge that the defect held. A relaxation stops, often at its first step in the second functional, once it is predicted to gain under 4 meV more in the first or 8 meV in the second, and that gain is counted. One that runs out of steps may have up to 50 meV left. The size correction (after Kumagai and Oba) uses a static permittivity of 11.3 to 11.8 by axis, from our DFT code's perturbation theory with r²SCAN. That functional gives this crystal a direct gap of only 0.48 eV, so the permittivity is a rough one, from a coarse k-mesh that avoids the points of high symmetry.", "Aligned by the mean electrostatic potential, HSE06's valence-band top lies 0.59 eV below r²SCAN's, and its conduction-band bottom 0.14 eV above r²SCAN's, whose gap is 0.49 eV with the supercell's settings. Unless it is said below, a deep level stays put while those edges move, so its depth changes by that edge's shift.", "The level (+1/0) is shallow: no deeper state of its electron was found by a search that began in PBEsol, and a hydrogen-like model with a calculated band mass of 0.13 free-electron masses binds it by roughly 0.013 eV. No negative state was found to be stable in the gap (though the crossing (+1/−1) lies only 0.19 eV inside the conduction band).", "At a charge of +1, it has 2 S at 2.71 Å, 2 Se at 2.92 Å and 1 Cu at 3.30 Å, where Cd had 2 S at 2.57 Å and 2 Se at 2.64 Å, and lies 0.8 Å off the site.", "At a charge of −1 it or the atoms near it can rearrange, but the best such structure that was found misses being stable by 0.40 eV where it comes nearest: it has 2 Se at 2.74 to 3.04 Å, 2 S at 2.76 Å, 1 Ge at 2.98 Å and 2 Cu at 3.20 to 3.28 Å, where Cd had 2 S at 2.57 Å and 2 Se at 2.64 Å, and lies 0.8 Å off the site.", "These energies put the crystal 16 meV per atom above its competing phases of other formulas, which is within the functional's error, so it is taken as level with them, which narrows the chemical potentials' range or fixes them."]}, "run_times": {"this_property": ["Our DFT code, r²SCAN single point (8 atoms, 4×4×4 k-mesh): 10 s on 4 vCPUs (Intel Xeon).", "Our DFT code, HSE06 single point with band energies (8 atoms, 5×5×5 k-mesh, bands at 2 k-points): 1.7 min on 16 vCPUs (Intel Xeon).", "Our DFT code, r²SCAN single point with band energies (8 atoms, 5×5×5 k-mesh, bands at 4 k-points): 13 s on 4 vCPUs (Intel Xeon).", "Our DFT code, r²SCAN DFPT permittivity and Born charges with their ground state (8 atoms, 4×4×4 k-mesh): 14 min on 4 vCPUs (Intel Xeon).", "Our DFT code, r²SCAN DFPT Γ-point phonons with their ground state (8 atoms, 4×4×4 k-mesh): 67 s on 16 vCPUs (Intel Xeon).", "pydefect, finite-size charge corrections, 10 runs: 2 to 4 s each on 4 vCPUs, summing to 22 s.", "Its runs, timed or not, include those on the perfect crystal, and any on an element, but not those behind its hull of competing phases."]}}